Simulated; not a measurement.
{"formula": "Ba2RuH6", "space_group": "Fm-3m", "property": "Seebeck coefficient against doping and temperature", "of": {"carriers": "holes"}, "method": {"name": "Boltzmann equation at a constant relaxation time, on r²SCAN's bands with spin–orbit coupling", "program": "The DFT code and BoltzTraP2 26.3.1", "known_error": "In our only tests with gaps over 1 eV in r²SCAN, on three oxides and TiCoSb, whose gaps reach 2.2 eV, it fell short of all 14 measured coefficients, typically by a third."}, "notes": ["BoltzTraP2 interpolated the bands from 91 k-points that symmetry leaves distinct, and misses further points near the edges by about 1 meV.", "Each mass is that of one parabolic band with as many holes and the same conductivity or Seebeck coefficient.", "While one sign of carrier conducts, the coefficient depends on how the relaxation time changes with energy, and not on its length. The second set of values has scattering in proportion to the density of states, which in doped crystals missed measurements by more, nearly always falling short, and sometimes had the wrong sign.", "Doping only moves the Fermi level in the static crystal's bands, which is crude at 10²¹ per cm³. Phonon drag and polarons are left out, and whether the crystal can be so doped or so heated isn't calculated.", "The remaining notes are on the crystal's structure and ground state.", "The gap in r²SCAN is typically 20 to 30% too narrow, by our tests."], "caution": "Some of these results are doubtful; see the notes after them.", "structure": {"cell": {"a": 8.031}, "sites": [["Ba", "8c", 0.25, 0.25, 0.25], ["Ru", "4a", 0, 0, 0], ["H", "24e", 0.2151, 0, 0]], "relaxed_in": "r²SCAN", "starting_structure": "a calculated one from the Materials Project"}, "values": {"net_doping_per_cm3": [1e+18, 1e+19, 1e+20, 1e+21], "seebeck_coefficient_microvolt_per_K": {"300 K": [740, 542, 346, 173], "600 K": [849, 651, 453, 261], "900 K": [892, 693, 495, 298]}, "seebeck_coefficient_with_scattering_by_density_of_states_microvolt_per_K": {"300 K": [659, 461, 266, 92], "600 K": [771, 573, 375, 187], "900 K": [840, 642, 444, 251]}, "conductivity_over_relaxation_time_1e18_per_ohm_m_s": {"300 K": [0.0039, 0.039, 0.39, 3.5], "600 K": [0.0028, 0.028, 0.28, 2.6], "900 K": [0.0021, 0.021, 0.21, 2.1]}, "fermi_level_below_the_valence_band_top_eV": {"300 K": [-0.16, -0.1, -0.03, 0.04], "600 K": [-0.38, -0.26, -0.14, -0.02], "900 K": [-0.64, -0.46, -0.28, -0.1]}, "conductivity_mass_in_electron_masses": {"300 K": [7.2, 7.2, 7.3, 8.0], "600 K": [10, 10, 10, 11], "900 K": [13, 13, 13, 14]}, "seebeck_mass_in_electron_masses": {"300 K": [6.7, 6.7, 6.8, 7.6], "600 K": [7.8, 7.8, 7.9, 8.0], "900 K": [7.3, 7.3, 7.3, 7.2]}, "highest_power_factor_over_relaxation_time_1e10_W_per_m_K2_s": {"300 K": 11, "600 K": 18, "900 K": 18}, "doping_at_that_power_factor_per_cm3": {"300 K": 1e+21, "600 K": 1e+21, "900 K": 1e+21}, "seebeck_coefficient_at_that_power_factor_microvolt_per_K": {"300 K": 173, "600 K": 261, "900 K": 298}, "gap_of_these_bands_eV": 2.1}, "ground_state": {"method": "r²SCAN", "program": "dft", "energy_above_hull_meV_per_atom": 0, "magnetic_order": "none"}, "notes_on_the_results": {"notes": ["The holes are so heavy that they may hop rather than move in bands, which the calculation assumes.", "The bands have a gap of 2.10 eV, against a gap of 2.15 eV without spin–orbit coupling.", "Within 0.3 eV of their top, the valence bands have maxima at Γ (one valley) and at Γ (one valley, shared by 2 bands, 0.09 eV lower).", "The highest power factor is sought among the dopings of 10¹⁷ to 10²¹ per cm³ that give the coefficient the carriers' own sign, and leave the Fermi level within 0.5 eV of the gap. At 300, 600 and 900 K it is still rising at one of those limits."]}, "run_times": {"this_property": ["r²SCAN+SOC single point with band energies (9 atoms, 4×4×4 k-mesh, bands at 20 k-points): 12 s on 4 vCPUs (Intel Xeon).", "r²SCAN+SOC single point with band energies, 2 runs (9 atoms, 4×4×4 k-mesh): 5 s (bands at 41 k-points) and 9 s (bands at 70 k-points) on 16 vCPUs (AMD EPYC).", "BoltzTraP2, band interpolation and Boltzmann transport (9 atoms, 5 bands, 91 irreducible k-points): 5 s on 4 vCPUs (AMD EPYC).", "BoltzTraP2, band interpolation and search for valleys (9 atoms, 5 bands, 91 irreducible k-points): 4 s on 4 vCPUs (AMD EPYC).", "Together these used 5.1 vCPU-minutes."]}}